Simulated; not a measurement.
{"formula": "MgAu5Sb", "space_group": "P4/mmm", "property": "Bader charges", "method": {"name": "r²SCAN, with Bader's analysis of the density", "program": "our DFT code", "known_error": "In our tests on over 100 crystals, our DFT code's and VASP's mean charges of an element differed by 0.01 e in the median, and by about 0.3 e at most, in perchlorates, where our DFT code's match a calculation with all the electrons."}, "notes": ["Sites are numbered by element in the order of the structure's list, and are given only where an element's atoms differ by 0.05 e or more.", "A Bader charge is not an oxidation state: in a salt it's usually smaller, and in an alloy it also counts how the atoms share the space.", "Our own script averages the atoms' charges, and gives any maximum of the density on a bond between two like atoms of a non-metal or metalloid to those atoms.", "Electrons between the atoms, as in an electride, count as an atom's unless the density has a maximum there.", "The values leave out spin–orbit coupling."], "values": {"mean_charges_e": {"Mg": 1.66, "Au": -0.45, "Sb": 0.58}, "charges_of_unlike_sites_e": {"Au1": -0.53, "Au2": -0.43}, "mean_basin_volumes_Å3": {"Mg": 5.6, "Au": 21.8, "Sb": 22.9}}, "structure": {"cell": {"a": 4.085, "c": 8.237}, "sites": [["Mg", "1a", 0, 0, 0], ["Au", "1c", 0.5, 0.5, 0], ["Au", "4i", 0, 0.5, 0.2498], ["Sb", "1d", 0.5, 0.5, 0.5]], "relaxed_in": "r²SCAN", "starting_structure": "a calculated one from the Alexandria database"}, "ground_state": {"method": "r²SCAN", "program": "our DFT code", "energy_above_hull_meV_per_atom": 69, "magnetic_order": "none"}, "run_times": {"this_property": ["Our DFT code, r²SCAN single point with Bader charges (7 atoms, 648 k-points): 19 s on 4 vCPUs (AMD EPYC)."]}}